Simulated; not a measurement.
{"formula": "KBeAs", "space_group": "Pnma", "property": "spin–orbit splittings at the band edges", "method": {"name": "r²SCAN with spin–orbit coupling", "program": "dft", "known_error": "In our tests on 11 semiconductors with no atom heavier than tellurium, r²SCAN's split-off energies were typically 5% under the measured ones (in Carrier and Wei, arXiv:cond-mat/0403409), while its gaps are usually too narrow, and its spin splittings have had only one test against measurement (Sakano et al., arXiv:1205.3005)."}, "notes": ["The bands, and so the gap, were made self-consistent with spin–orbit coupling, with no atom moved.", "The crystal has an inversion, which with time reversal keeps every level twofold, so no band's spins are split.", "The remaining notes are on the crystal's structure and ground state.", "The gap in r²SCAN is typically 20 to 30% too narrow, by our tests."], "values": {"r²SCAN_gap_without_the_coupling_eV": 2.08, "r²SCAN_gap_with_the_coupling_eV": 2.07, "valence_top_at": "Γ", "conduction_bottom_at": "Γ", "valence_spin_splitting_meV": 0, "valence_spin_splitting_coefficient_α_eV_Å": 0, "conduction_spin_splitting_meV": 0, "conduction_spin_splitting_coefficient_α_eV_Å": 0}, "structure": {"cell": {"a": 6.147, "b": 3.826, "c": 12.464}, "sites": [["K", "4c", 0.0986, 0.25, 0.1592], ["Be", "4c", 0.0657, 0.25, 0.4662], ["As", "4c", 0.3511, 0.25, 0.8885]], "relaxed_in": "r²SCAN", "starting_structure": "a calculated one from the Open Quantum Materials Database"}, "ground_state": {"method": "r²SCAN", "program": "dft", "energy_above_hull_meV_per_atom": 0, "magnetic_order": "none"}, "notes_on_the_results": {"notes": ["Without the coupling, neither edge is a threefold level that lies clear of the other bands, so no split-off energy is given."]}, "run_times": {"this_property": ["r²SCAN+SOC single point with band energies (12 atoms, 30 k-points, with a search for the band edges over many further k-points): 9 s on 16 vCPUs (AMD EPYC)."]}}